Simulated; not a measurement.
{"formula": "Ti4C2As", "space_group": "Cmcm", "property": "electric field gradients and quadrupole couplings", "method": {"name": "r²SCAN", "program": "dft", "known_error": "In our tests on 74 crystals, 83 quadrupole couplings of various elements lay typically 10% from the measured ones, and within 25% four times in five, though small ones can be far off."}, "notes": ["The gradients are for atoms at rest. Vzz is the tensor's principal value of largest size. A coupling is the size of eQVzz/h, for the isotope's tabulated quadrupole moment Q (Stone, IAEA, INDC(NDS)-0833, 2021). A site's number counts its element's sites in the structure's order."], "caution": "Some of these results are doubtful; see the notes after them.", "structure": {"cell": {"a": 3.222, "b": 10.31, "c": 10.82}, "sites": [["Ti", "4a", 0, 0, 0], ["Ti", "4c", 0, 0.4223, 0.25], ["Ti", "8f", 0, 0.2618, 0.6058], ["C", "8f", 0, 0.3652, 0.0617], ["As", "4c", 0, 0.1084, 0.25]], "relaxed_in": "r²SCAN", "starting_structure": "a calculated one from the Alexandria database"}, "values": {"sites": {"Ti1": {"Vzz_1e21_V_per_m2": 9.29, "asymmetry": 0.08, "isotope": "49Ti", "quadrupole_coupling_size_MHz": 55.5, "highest_NQR_line_MHz": 11.9}, "Ti2": {"Vzz_1e21_V_per_m2": -5.8, "asymmetry": 0.88, "isotope": "49Ti", "quadrupole_coupling_size_MHz": 34.6, "highest_NQR_line_MHz": 6.81}, "Ti3": {"Vzz_1e21_V_per_m2": -3.26, "asymmetry": 0.67, "isotope": "49Ti", "quadrupole_coupling_size_MHz": 19.5, "highest_NQR_line_MHz": 3.98}, "C": {"Vzz_1e21_V_per_m2": -0.63, "asymmetry": 0.41}, "As": {"Vzz_1e21_V_per_m2": -5.78, "asymmetry": 0.63, "Vzz_axis": "along a", "isotope": "75As", "quadrupole_coupling_size_MHz": 43.5, "highest_NQR_line_MHz": 23.1}}}, "ground_state": {"method": "r²SCAN", "program": "dft", "energy_above_hull_meV_per_atom": 31, "magnetic_order": "none"}, "notes_on_the_results": {"notes": ["By Löwdin's projections, As's p orbital along the axis of Vzz holds 1.32 electrons, and the two across it 1.32 each on average. These counts move charge from anions to cations, so they compare only between sites with like neighbours, and to about 0.03 electron. In our tests an imbalance of under 0.2 electron followed the gradient poorly.", "At Ti1, Ti2, Ti3 and C, a coarser mesh of k-points may change the gradient by up to a quarter, or by 0.04 × 10²¹ V/m² where it is small.", "Where the asymmetry is near 1, Vzz's sign and axis say little."]}, "run_times": {"this_property": ["r²SCAN single point with electric field gradients, 2 runs (14 atoms): 11 s (576 k-points) and 15 s (1,200 k-points) on 16 vCPUs (AMD EPYC).", "r²SCAN single point (14 atoms, 576 k-points): 15 s on 16 vCPUs (AMD EPYC).", "Together these used 11 vCPU-minutes."]}}